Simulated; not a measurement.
{"film": "amorphous In–Ga oxide (In:Ga = 1:2)", "defect": "two H in an oxygen vacancy", "method": "Plane-wave PAW DFT in VASP 6.6.1, with the potentials In_d, Ga_d_GW, Zn, O and H, at 450 eV, in a periodic amorphous cell of about 72 metal atoms, made self-consistent at the one k-point (¼, ¼, ¼). Each run begins with a rough one in PBEsol, which in a charged cell gives a BRMIX warning, as it starts from neutral atoms. Every run is a single point at a structure that r²SCAN relaxed in our DFT code, in a cell that a learned potential had quenched. A defect's structure is a minimum from a search about one site. It needn't be the lowest there, nor its charge the stable one. The cell has one defect for about 100 O, and a uniform background cancels any charge. Its O are matched to the perfect film's by the least movement, which also names any vacant site, and a distance from the defect is from the nearest of that site and its H. r²SCAN and LAK are meta-GGAs, and HSE06 is a screened hybrid. A quadrupole coupling, as NMR sees it, is C_Q = eQV_zz/h, where V_zz is the largest principal value in size of the electric field gradient at the nucleus, with the atoms at rest and no spin. η is that tensor's asymmetry, from 0 to 1, and near 1 the sign of C_Q means little. Q is 2.85783 for ²H, −25.58 for ¹⁷O, 772 for ¹¹⁵In, 107 for ⁷¹Ga and 122 for ⁶⁷Zn, in mb (Pyykkö, Mol. Phys. 116, 1328, 2018), the last good to 8%. The cores are frozen, so their polarisation is left out. The atoms described are any H, any hydroxyl's O, the nearest metal to any H on metal and, where electrons are trapped, the nearby metal or pair of metals whose spheres gain most s electrons in r²SCAN. Beside an H, those must also match the metals that hold the electrons in our DFT code. If that leaves no O or no metal, the most changed one is added, which is that within 4 Å whose 1s level the defect moves most, up or down. In, Ga and Zn count as bonded to O within 2.65, 2.35 and 2.5 Å, and to H within 2.45, 2.2 and 2.25, and H to O within 1.3.", "film's_making": "The film is modelled by 8 cubic, periodic and stoichiometric cells of 180 atoms, with no surface and no hydrogen of their own. A learned potential cooled each from a melt, at 10 K/ps from 1,900 to 700 K, at no pressure. r²SCAN relaxed the cells to zero pressure, though a cube keeps a shear stress of about 1 GPa, and aged them: it put a vacancy (neutral, and +2) or a proton at each O, or a hydride beside each metal atom, relaxed, undid that and relaxed again, and kept any form that was over 0.04 eV lower with no O–O or metal–metal bond. A wider search can still find lower ones. A sputtered or ALD film isn't made so, and its structure may differ.", "known_errors": "Against PySCF's r²SCAN with all electrons in 11 small molecules, the gradients at In, Ga and Zn were on average 10 to 12% too small with the usual potentials, and 2 to 4% with semicore ones, which free the next s and p shells. With either they were about 4% too small at O, and 3% too large at H. In four cells of amorphous InGaZnO₄, semicore potentials raised In's by 10%, Ga's by 9% and Zn's by 4%. No value here is corrected for that. In five defects' cells with the usual potentials, a cutoff of 600 eV or four k-points moved an element's in r²SCAN by under 1% on average. No larger cell was tried, and no second code has repeated a film.", "lab_check": "Against seven measured couplings of Zn, Ga and O in crystalline oxides and hydroxides, r²SCAN's median miss was 20%, which misses our bar of 15%, LAK's 20% and HSE06's 18%. r²SCAN's were 20 to 26% too small at three Ga, 43% at the one Zn, and up to 17% too large at three O. With semicore potentials, which we tried afterwards, its median miss was 18%. We found none at In or H, or in a film.", "series": "Quadrupole couplings: pairs of H in oxygen vacancies in amorphous In–Ga oxide (In:Ga = 1:2)", "cell": {"name": "cell 3, site 164", "atoms_with_no_defect": "In24 Ga48 O108", "side_Å": 12.97, "film's_density_g/cm³": 5.82}, "charge": "+2", "hydrogen_is": "one H on metal and a hydroxyl", "metals_about_the_vacant_site_in_the_perfect_film": "InGa2", "atoms_within_4_Å_of_the_defect_or_described_below,_by_their_numbers_in_this_cell,_xyz_in_Å": "the vacant site: -0.38 0.35 -0.11; H 179: 0.00 0.00 0.00; H 180: -2.34 -1.71 -0.42; O 162: -3.02 -1.40 0.24; O 107: -1.18 -2.08 -1.52; Ga 49: 0.89 0.74 1.31; In 1: 0.67 -0.98 -1.58; O 122: 0.38 2.41 0.69; Ga 60: -1.87 -1.04 1.79; O 125: -1.03 -2.74 1.35; Ga 68: -0.65 -3.47 -0.42; In 23: -4.55 -0.98 -1.24; O 178: -3.81 -2.86 -2.09; O 82: -0.11 -0.48 2.47; Ga 69: -0.92 2.77 -0.60; O 129: 2.28 0.31 -1.31; O 98: 2.41 -0.61 1.18; O 145: -2.49 0.82 1.87; O 93: 1.10 -2.75 -0.14; O 171: -2.69 2.12 -0.87; In 8: -1.88 -1.60 -3.41; Ga 64: -3.62 -4.37 -1.14; O 89: -2.02 -4.73 -0.24; O 143: -3.51 -0.29 -2.91; O 104: -0.28 -0.08 -3.24; In 11: 0.98 -2.33 1.93; O 115: -0.25 2.88 -2.29; In 17: -4.62 -2.81 1.79; O 81: -3.08 -1.75 3.02; Ga 38: -3.63 1.66 0.68; O 86: -5.02 0.67 0.05; O 176: -4.76 -4.31 0.31; O 167: -5.94 -1.76 0.34; Ga 35: 3.67 -0.29 -0.27; O 128: 1.91 1.14 3.02; Ga 71: -0.24 1.67 -3.68", "nuclei": [{"nucleus": "²H of atom 179", "is": "an H on metal", "neighbours_(and_how_many_O_each_metal_has)": "Ga at 1.75 Å (4 O), In at 1.98 Å (5 O); nearest O at 2.52 and 2.54 Å", "C_Q_MHz": {"r²SCAN": 0.051, "LAK": 0.053, "HSE06": 0.053}, "η": {"r²SCAN": 0.27, "LAK": 0.26, "HSE06": 0.27}}, {"nucleus": "²H of atom 180", "is": "a hydroxyl's H", "neighbours_(and_how_many_O_each_metal_has)": "nearest O at 1.000 and 1.64 Å; its O has Ga at 1.96 Å (5 O), In at 2.17 Å (6 O), In at 2.64 Å (7 O)", "C_Q_MHz": {"r²SCAN": 0.189, "LAK": 0.187, "HSE06": 0.19}, "η": {"r²SCAN": 0.12, "LAK": 0.13, "HSE06": 0.12}}, {"nucleus": "¹⁷O of atom 162", "is": "a hydroxyl's O", "neighbours_(and_how_many_O_each_metal_has)": "Ga at 1.96 Å (5 O), In at 2.17 Å (6 O), In at 2.64 Å (7 O); H at 1.000 Å", "from_the_defect_Å": 1.0, "in_the_perfect_film": "Ga at 1.91 Å (5 O), In at 2.07 Å (5 O), In at 2.15 Å (7 O)", "moved_from_there_Å": 0.37, "in_the_perfect_film_in_r²SCAN": {"C_Q_MHz": 4.65, "η": 0.34}, "C_Q_MHz": {"r²SCAN": 4.71, "LAK": 4.6, "HSE06": 4.87}, "η": {"r²SCAN": 0.69, "LAK": 0.85, "HSE06": 0.64}}, {"nucleus": "⁷¹Ga of atom 49", "is": "the nearest metal to an H on metal", "neighbours": "O at 1.85, 1.96, 2.03 and 2.04 Å; H at 1.75 Å; nearest metal Ga at 2.94 Å", "from_the_defect_Å": 1.75, "in_the_perfect_film": "O at 1.85, 1.94, 1.94, 2.03 and 2.11 Å; nearest metal Ga at 2.86 Å", "moved_from_there_Å": 0.05, "in_the_perfect_film_in_r²SCAN": {"C_Q_MHz": 24.6, "η": 0.71}, "C_Q_MHz": {"r²SCAN": 21.4, "LAK": 21.7, "HSE06": 22.2}, "η": {"r²SCAN": 0.73, "LAK": 0.71, "HSE06": 0.76}}], "other_atoms_within_4_Å": {"columns": "the atom (and its neighbours), its distance from the defect in Å, C_Q in MHz in the perfect film in r²SCAN, the same here in r²SCAN, LAK and HSE06, and η here in r²SCAN", "rows": ["O 107 (In2Ga) 1.64 -4.90 -3.32 -3.11 -3.50 0.77", "In 1 (5 O and 1 H, was 6 O) 1.98 -166 -126 -126 -133 0.49", "O 122 (InGa2) 2.34 4.30 5.59 5.19 5.84 0.79", "Ga 60 (5 O) 2.36 15.5 11.3 11.4 11.8 0.29", "O 125 (InGa2) 2.43 2.17 -3.29 -3.18 -3.34 0.83", "Ga 68 (5 O, was 4 O) 2.44 30.6 -16.5 -16.6 -17.0 0.60", "In 23 (6 O, was 5 O) 2.47 272 -204 -201 -217 0.89", "O 178 (In2Ga) 2.51 -3.70 -3.72 -3.58 -3.80 0.53", "O 82 (InGa3) 2.52 1.45 1.82 1.78 1.81 0.90", "Ga 69 (4 O, was 5 O) 2.53 -12.6 31.2 31.2 32.0 0.39", "O 129 (In2Ga) 2.65 4.95 4.70 4.34 4.91 0.41", "O 98 (InGa3) 2.75 1.97 2.07 1.95 2.15 0.37", "O 145 (InGa2) 2.93 5.30 5.11 4.73 5.40 0.02", "O 93 (In3Ga) 2.97 1.30 -1.34 -1.38 -1.29 0.70", "O 171 (Ga3) 3.01 6.13 5.87 5.56 6.04 0.19", "In 8 (5 O) 3.03 339 300 299 315 0.61", "Ga 64 (4 O) 3.04 -16.6 -16.1 -16.2 -16.8 0.29", "O 89 (InGa2) 3.05 4.47 4.83 4.58 4.99 0.51", "O 143 (In3) 3.09 5.01 4.91 4.55 5.17 0.17", "O 104 (In2Ga) 3.16 3.90 4.39 3.93 4.70 0.89", "In 11 (6 O) 3.19 -228 -254 -250 -268 0.53", "O 115 (InGa2) 3.34 5.19 5.25 4.94 5.44 0.90", "In 17 (7 O) 3.36 108 274 273 286 0.46", "O 81 (In2Ga2) 3.52 2.83 1.59 1.52 1.65 0.69", "Ga 38 (4 O) 3.59 -14.4 -15.6 -15.6 -16.3 0.94", "O 86 (InGa2) 3.62 4.35 4.74 4.46 4.89 0.56", "O 176 (InGa2) 3.63 5.65 5.73 5.43 5.89 0.18", "O 167 (In2Ga2) 3.68 -2.30 -1.91 -1.81 -1.99 0.71", "Ga 35 (5 O) 3.70 -23.4 -25.5 -25.7 -26.5 0.59", "O 128 (InGa3) 3.75 1.60 1.47 1.42 1.46 0.52", "Ga 71 (4 O) 3.80 22.4 20.5 20.6 21.5 0.57"]}, "run_times": ["r²SCAN ground state, with core levels and field gradients, in VASP, 2 runs (180 to 181 atoms): 578 to 1,068 s each on 16 vCPUs (AMD EPYC, Intel Xeon).", "LAK ground state, with core levels and field gradients, in VASP (181 atoms): 953 s on 16 vCPUs (Intel Xeon).", "HSE06 ground state, with core levels and field gradients, in VASP (181 atoms): 3,161 s on 16 vCPUs (AMD EPYC)."]}